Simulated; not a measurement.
{"formula": "Ag5Zn4In", "space_group": "P4/mmm", "property": "relaxed structure and formation energy", "method": {"name": "r²SCAN", "program": "dft", "known_error": "On alloys and other crystals with few anions or none in our tests, it missed measured formation enthalpies by 0.05 eV per atom and volumes by 1.5% on average. Its competing phases and elements may have used any of our builds. Put on one zero, their energies agreed within 0.13 meV per atom in nine of ten, but about one magnetic run in fifty ended in another state."}, "notes": ["A learned potential took the relaxation's first steps, and DFT finished it. No distortion of lower symmetry was looked for, except any that an order of spins or orbitals brings, so the crystal may be unstable against one.", "The hull is built from a list of measured and predicted phases of these elements, in the same method. Most of those were relaxed by a learned potential and then loosely by DFT, which in a few left the potential's cell as it was.", "In our tests the cohesive energies of 22 transition metals missed by 0.4 eV per atom on average, and a compound carries its elements' errors in proportion.", "The states at the Fermi level are averaged over about 0.1 eV.", "A label such as Ag1 counts that element's sites, in the structure's order.", "The formation energy is relative to fcc Ag, hcp Zn and tetragonal In.", "Our list of phases has no other structure of this formula, so none was compared."], "structure": {"cell": {"a": 3.194, "c": 16.088}, "sites": [["Ag", "1a", 0, 0, 0], ["Ag", "2g", 0, 0, 0.1898], ["Ag", "2g", 0, 0, 0.378], ["Zn", "2h", 0.5, 0.5, 0.0942], ["Zn", "2h", 0.5, 0.5, 0.2824], ["In", "1d", 0.5, 0.5, 0.5]], "relaxed_in": "r²SCAN", "before_relaxation": {"source": "a calculated one, made by putting other elements into a structure from the Materials Project or the Crystallography Open Database and relaxing it with the learned potential PET-OMat", "space_group": "P4/mmm", "cell": {"a": 3.157, "c": 17.08}, "sites": [["Ag", "1a", 0, 0, 0], ["Ag", "2g", 0, 0, 0.1896], ["Ag", "2g", 0, 0, 0.3779], ["Zn", "2h", 0.5, 0.5, 0.0946], ["Zn", "2h", 0.5, 0.5, 0.2828], ["In", "1d", 0.5, 0.5, 0.5]]}}, "values": {"formation_energy_eV_per_atom": -0.023, "energy_above_hull_meV_per_atom": 31, "cohesive_energy_eV_per_atom": 2.29, "band_gap_eV": 0.0, "states_at_fermi_level_per_eV_per_atom": 0.23, "unenhanced_sommerfeld_coefficient_mJ_per_K2_per_mol_of_atoms": 0.54, "density_g_per_cm3": 9.26, "volume_Å3_per_atom": 16.41, "magnetic_order": "none", "dimensions_of_bonding": 3, "is_polar": false, "nearest_neighbours_Å": {"Ag–Zn": 2.71, "Ag–In": 2.99}, "neighbours": {"Ag1": "8 Zn at 2.72 Å and 6 Ag (2 at 3.05 and 4 at 3.19 Å)", "Ag2": "8 Zn (4 at 2.71 and 4 at 2.73 Å) and 6 Ag (1 at 3.03, 1 at 3.05 and 4 at 3.19 Å)", "Ag3": "4 Zn at 2.73 Å, 4 In at 2.99 Å and 5 Ag (1 at 3.03 and 4 at 3.19 Å)", "Zn1": "8 Ag (4 at 2.72 and 4 at 2.73 Å) and 6 Zn (2 at 3.03 and 4 at 3.19 Å)", "Zn2": "8 Ag (4 at 2.71 and 4 at 2.73 Å) and 1 Zn at 3.03 Å", "In": "8 Ag at 2.99 Å and 4 In at 3.19 Å"}, "shortest_distances_of_other_pairs_Å": {"Zn–In": 3.5}, "lowest_mixture_of_other_formulas": [{"formula": "Ag6Zn7", "space_group": "R-3m", "share_of_atoms": 0.743, "formation_energy_eV_per_atom": -0.052, "structure_is_from": "Alexandria"}, {"formula": "Ag3In", "space_group": "Pmmn", "share_of_atoms": 0.171, "formation_energy_eV_per_atom": -0.054, "structure_is_by_analogy": true}, {"formula": "AgIn2", "space_group": "Fm-3m", "share_of_atoms": 0.086, "formation_energy_eV_per_atom": -0.066, "structure_is_by_analogy": true}], "energy_above_that_mixture_meV_per_atom": 31}, "notes_on_the_results": {"notes": ["The AgIn₂ in the mixture lies 19 meV per atom below a measured form, which is in space group I4/mcm (COD 1509415).", "The relaxed crystal is itself among the listed phases, one from Alexandria.", "No lower state came from starting with parallel spins."]}, "run_times": {"relaxation_and_ground_state": ["The learned potential PET-MAD, first guess at the structure, which DFT may not use (10 atoms): 10 s on 4 vCPUs (AMD EPYC).", "r²SCAN single point, 5 runs (10 atoms): from 8 s (256 k-points, light settings) to 15 s (256 k-points, spin-polarised, light settings) on 4 vCPUs (AMD EPYC), summing to 55 s.", "r²SCAN relaxation, 2 runs (10 atoms): 13 s (288 k-points, 8 steps) and 13 s (512 k-points, 5 steps) on 16 vCPUs (AMD EPYC).", "r²SCAN single point with band energies (10 atoms, 288 k-points, bands at 162 k-points): 8 s on 16 vCPUs (AMD EPYC).", "Together these used 13 vCPU-minutes."]}}